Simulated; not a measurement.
{"property": "adsorption energy", "adsorbate": "B(OMe)3", "adsorbate_name": "trimethoxyborane", "adsorbate_formula": "C3H9BO3", "surface": "α-cristobalite SiO₂(101) with 4.9 single silanols per nm²", "series": ["Adsorption of compounds of B on α-cristobalite SiO₂(101) with 4.9 single silanols per nm², changing the ligands", "Adsorption of the compounds M(OMe)3 on α-cristobalite SiO₂(101) with 4.9 single silanols per nm², changing the central atom M"], "definition": "The energy of the slab with one adsorbate, less those of the relaxed clean slab and the free adsorbate, so that a negative one means binding. It has no zero-point, thermal or spin–orbit term.", "method": "Plane-wave PAW DFT, with a dipole correction and Gaussian smearing of 0.01 eV, extrapolated to none. r²SCAN+rVV10 relaxed the slabs at a cutoff of 570 eV with the Γ point. rev-vdW-DF2, RPBE-D3, HSE06-D3 and ωB97M-V are self-consistent single points on those structures, at 510 eV (570 for ωB97M-V). D3 is the dftd3 library's, with zero damping for RPBE and Becke–Johnson damping for HSE06. The free adsorbate is in a box, at Γ, relaxed from a conformer that the learned potential OrbMol chose. The DFT code's cutoffs are the middle of a smooth edge, and its single points have its search for lower electronic states. The slab's runs have no spin, and that with the adsorbate was tested for a magnetic state.", "slab": "The slab was cut from the bulk crystal, with two sheets of tetrahedra. Its lowest layers are held at the bulk's places, and their cut bonds are capped with H. Its top was annealed with the learned potential PET-MAD-S 1.6, and r²SCAN+rVV10 then chose among several forms. Its cell has 64 O, 32 Si and 16 H, and one adsorbate on one side, which is 0.61 per nm².", "search": "The learned potential PET-MAD with D3 and another learned potential proposed poses from 240 starts and 48 further moves. DFT took a few steps in 10 trials, and went on to relax 4. The search was for the whole molecule, and didn't look for its reactions, whose products may lie much lower. Starts were put in contact, so a barrier may lie between the gas and a structure here.", "known_errors": "Against 14 measured energies of small molecules on hydroxylated silica, r²SCAN+rVV10 failed our check. It missed them by 0.51 eV on average (95% of their mean), mostly binding too strongly, and changes between like cases by 0.30 eV (326%). The other methods' errors in the energies were 83% in rev-vdW-DF2, 78% in RPBE-D3, 101% in HSE06-D3 and 93% in ωB97M-V. All but one of those cases set a powder against the best site of a small patch of glass, which has deep hollows and strained Si. They leave out additions across a Si–O bond, by a rule made after the first results. On quartz, the one crystal, r²SCAN+rVV10's error was 5%. None of those adsorbates had B. In 76 adsorptions of molecules on silicon and, less often, its oxide and nitride, mostly weak ones, the mean differences from our values corrected to CCSD(T) were 8% (0.05 eV) for r²SCAN+rVV10, 10% for rev-vdW-DF2, 12% for ωB97M-V, 15% for RPBE-D3 and 17% for HSE06-D3. In 70 random cases, two searches that were at least as thorough as this one differed by over 0.05 eV in five (by up to 1.2 eV, or about 50%), and in a sixth only one of them found a minimum with the molecule whole. So a lower structure is missed in a few per cent or more. In 25 cases, 1.3 to 2 times the area moved the energy by 0.02 eV on average (1%), and 0.19 at most. In 27 cases on nine crystalline faces, a slab half as thick again moved it by 0.01 eV on average (1%) and 0.08 at most, but on rutile TiO₂(110) the thickness moved it by up to 0.3 eV (12%).", "adsorption_energy_eV": {"r²SCAN+rVV10": -0.95, "rev-vdW-DF2": -0.82, "RPBE-D3": -0.74, "HSE06-D3": -0.94, "ωB97M-V": -0.95}, "agreement": "The 5 functionals agree on the sign. They span 0.21 eV, or 22% of r²SCAN+rVV10's value.", "log10_of_the_desorption_rate_per_s": {"about": "Only an estimate, which takes the binding energy for the barrier. Its prefactor of 1e16 per second is assumed, and could be off by two or three powers of ten. Each 0.1 eV of error in the energy is about another, and r²SCAN+rVV10 mostly binds too strongly, so the true rate is probably higher, and may lie outside the range. A reaction may come first.", "150 °C": {"r²SCAN+rVV10": 5, "range_over_the_functionals": [5, 7]}, "300 °C": {"r²SCAN+rVV10": 8, "range_over_the_functionals": [8, 9]}}, "in_r²SCAN+rVV10": {"geometry": {"about": "A bond here is a distance within 0.4 Å of the sum of two covalent radii, or 0.3 Å with H.", "binding": "No atom of it is within bonding distance of the surface. It accepts 3 hydrogen bonds.", "hydrogen_bonds_ang": [{"surface O–H···O": 1.85}, {"surface O–H···O": 1.91}, {"surface O–H···O": 1.92}], "height_of_its_lowest_C_over_the_outermost_O_ang": 1.08, "its_most_changed_bonds_free_and_adsorbed_ang": {"C–O": [[1.423, 1.441], [1.423, 1.44], [1.423, 1.439]]}, "largest_move_in_the_slab_but_for_H_ang": {"O": 0.41}, "shortest_distance_to_its_periodic_images_ang": 7.3}, "parts_of_the_energy_eV": {"straining_the_slab": 0.38, "straining_the_adsorbate": 0.04, "joining_the_two_in_those_shapes": -1.37}, "rVV10's_term_within_the_whole_eV": -0.36, "bader_charges_e": {"net_on_the_adsorbate's_atoms": 0.05, "at_its_closest_bonds_before_and_after": {"surface H (which had bonds to 1 O)": [0.62, 0.64], "adsorbate O (which had bonds to 1 C and 1 B)": [-1.39, -1.39]}}, "dipole_of_the_free_adsorbate_debye": 0.0, "shift_of_the_vacuum_level_on_adsorption_eV": -0.55, "other_relaxed_structures": [{"binding": "No atom of it is within bonding distance of the surface, and it has no ordinary hydrogen bond.", "energy_from_the_same_zero_eV": -0.44}], "structure": {"about": "In Å, from the slab's nearest atom, with z along the outward normal.", "cell_ang": [[12.857, 0.0, 0.0], [-2.052, 12.692, 0.0], [0.0, 0.0, 29.0]], "adsorbate": ["B 1.83 2.15 0.73", "C 2.91 -0.02 0.43", "O 2.97 1.41 0.54", "H 3.94 -0.38 0.48", "H 2.47 -0.31 -0.52", "H 2.34 -0.45 1.25", "C 3.21 4.12 0.97", "O 1.91 3.50 0.87", "H 3.05 5.15 1.29", "H 3.70 4.13 0.00", "H 3.82 3.60 1.71", "C -0.58 2.37 0.87", "O 0.60 1.54 0.82", "H -0.71 2.90 -0.08", "H -1.43 1.71 1.02", "H -0.51 3.09 1.68"], "nearest_atoms_of_the_slab": ["H 0.00 0.00 0.00", "H 4.49 2.04 -0.42", "H 1.30 4.86 -0.33", "O 5.08 6.03 -0.64", "O 5.19 2.31 -1.04", "H 5.84 5.57 -0.28", "O 1.09 1.19 -2.12", "O 2.24 -2.06 -2.55", "O -0.39 -0.52 -0.73", "O 1.32 5.51 -1.06", "O 2.22 3.53 -2.61", "O 4.83 -1.89 -2.08", "O -2.58 4.38 -2.09", "O 3.57 1.34 -2.95", "Si -0.19 0.20 -2.18", "O -1.52 1.04 -2.54", "Si 3.57 -2.89 -2.11", "O -4.00 2.80 -0.63", "O 3.41 -3.45 -0.60", "H -3.02 -0.66 -0.74", "O -0.14 4.49 -3.07", "Si 2.11 1.99 -3.09", "Si 1.35 4.90 -2.55", "H -4.71 2.16 -0.49", "Si 5.28 6.65 -2.13", "Si 5.09 1.74 -2.55", "O -0.01 -0.97 -3.28", "Si -3.88 3.42 -2.12"]}}, "orbital_levels_from_the_vacuum_eV": {"about": "A thin slab's edges differ from a thick crystal's, and may be those of either face. An empty level within 1.2 eV of the vacuum is left out.", "r²SCAN+rVV10": {"clean_slab_over_the_whole_zone": {"highest_filled": -8.31, "lowest_empty": -1.59}, "free_adsorbate": {"highest_filled": -6.9}, "with_the_adsorbate_on_the_mesh": {"highest_filled": -7.52, "shares_of_those_on_the_adsorbate": [0.8]}}, "HSE06": {"clean_slab_over_the_whole_zone": {"highest_filled": -9.17, "lowest_empty": -1.4}, "free_adsorbate": {"highest_filled": -7.76}, "with_the_adsorbate_on_the_mesh": {"highest_filled": -8.37, "shares_of_those_on_the_adsorbate": [0.84]}}}, "runs_below": "They are those on the slab with its adsorbate, and any that ran out of memory. The references' had like inputs, and are left out with their warnings. The first steps were stopped after six on purpose, which the DFT code can call a failure.", "run_times": ["relaxations with a learned potential, and not DFT (128 atoms): 60 s on one shared H100.", "search for poses with the learned potential PET-MAD-S 1.6.0 and D3 (128 atoms): 1,207 s on 16 vCPUs (Intel Xeon).", "r²SCAN+rVV10 first steps from several poses in the DFT code, 3 runs (128 atoms): 318 to 372 s each on 8 vCPUs (AMD EPYC, Intel Xeon).", "r²SCAN+rVV10 relaxation, 4 runs (128 atoms): 26 to 457 s each on 8 vCPUs (AMD EPYC, Intel Xeon).", "r²SCAN+rVV10 single point, 3 runs (128 atoms): 150 to 222 s each on 8 vCPUs (AMD EPYC, Intel Xeon).", "rev-vdW-DF2 and RPBE single points (128 atoms): 58 s on 8 vCPUs (AMD EPYC).", "HSE06 single point (128 atoms): 19 s on one H200.", "ωB97M-V single point (128 atoms): 24 s on one H200."]}